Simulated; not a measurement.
{"formula": "VSi2", "space_group": "P6_422", "property": "sound speeds, the Debye temperature, and rough estimates of the thermal conductivity", "method": {"name": "Christoffel's equation for sound, starting from the crystal as relaxed in r²SCAN", "program": "dft", "run_in": "r²SCAN", "by_quantity": ["Debye temperature, longitudinal speed of sound, transverse speed of sound: r²SCAN, from the elastic constants"], "in_general": "The elastic constants, from strained cells in the ground state's own method, give the speeds and the Debye temperature. Cahill's model gives the conductivity of a glass, and Slack's formula a rough one for the crystal, with no scattering calculated and the anharmonicity guessed from Poisson's ratio. In our test on 51 measured crystals, with r²SCAN's elastic constants, Slack's was typically off by a factor of 2.6, either way. The ground state's own program gives the stresses. Our own scripts fit the elastic constants to them, and apply the published formulas."}, "structure": {"cell": {"a": 4.53, "c": 6.325}, "sites": [["V", "3c", 0.5, 0, 0], ["Si", "6i", 0.1626, 0.3252, 0]], "relaxed_in": "r²SCAN", "starting_structure": "a measured one from the Crystallography Open Database"}, "values": {"longitudinal_sound_speed_of_a_polycrystal_in_km/s": 9.24, "shear_sound_speed_of_a_polycrystal_in_km/s": 5.86, "Debye_mean_of_the_sound_speeds_in_km/s": 6.44, "highest_sound_speed_in_any_direction_in_km/s": 9.91, "lowest_sound_speed_in_any_direction_in_km/s": 5.54, "acoustic_impedance_of_a_polycrystal_in_MRayl": 43.9, "Debye_temperature_from_the_elastic_constants_in_K": 826, "least_lattice_thermal_conductivity_at_300_K_by_Cahill's_model_in_W/(m_K)": 1.5, "lattice_thermal_conductivity_at_300_K_by_Slack's_formula_in_W/(m_K)": null}, "notes_on_the_results": {"notes": ["Sound, from the elastic constants by the DFT code's r²SCAN: in a polycrystal 9.24 km/s lengthwise and 5.86 in shear, from a bulk modulus of 188 GPa, a shear modulus of 163 GPa and a density of 4.75 g/cm³. Its acoustic impedance is 43.9 MRayl.", "The three waves' speeds in km/s are 9.22, 6.04 and 5.54 along a; 9.91, 5.54 and 5.54 along c. Over all directions they range from 5.54 to 9.91.", "Debye temperature: 826 K, from a mean speed of 6.44 km/s, which is over the single crystal's directions and weights the slowest waves most.", "Cahill's model gives 1.50 W/(m K) at 300 K for the conductivity that its lattice would have as a glass, which is roughly the least that it could have.", "In r²SCAN it is a metal, whose electrons carry and scatter heat, so Slack's estimate is left out."]}, "run_times": {"this_calculation": ["r²SCAN relaxation in a fixed cell for the elastic constants, 6 runs (9 atoms, 2,475 k-points, spin-polarised): from 45 s (3 steps) to 5.2 min (5 steps) on 16 vCPUs, summing to 15 min."]}}